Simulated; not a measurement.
{"formula": "WO2F2", "space_group": "Cmcm", "property": "lattice thermal conductivity", "of": {"temperature_K": 600}, "method": {"name": "the phonons' Boltzmann equation with three-phonon, four-phonon and isotope scattering, and wave-like tunnelling between branches, on forces from r²SCAN+rVV10", "program": "The DFT code, phono3py 4.13 and FourPhonon 1.3, with our own scripts for the force constants", "known_error": "In our test of r²SCAN+rVV10 near 300 K on 14 crystals of layers or chains, and none of molecules, it was typically a factor of 1.4 from the measured value, and mostly too high."}, "notes": ["The crystal is taken as perfectly ordered, and any mixing of its elements on one kind of site, as in a solid solution, would usually lower the conductivity, and greatly if their masses differ widely.", "The conductivity is a mean over directions, for the perfect lattice as it is at 0 K, whether or not that survives to this temperature.", "The force constants were fitted to the forces in 128 randomly displaced supercells, with Born charges found by perturbation theory with r²SCAN.", "Across weak bonds the value is the least sure: in three layered crystals, other random supercells moved it by 11 to 24%, and the ratio of the best direction to the worst by up to 37%.", "The strongest bonds set the cubic forces' share, which says little of a loosely held atom.", "The carriers' medians are weighted by the heat that each mode carries, and that of the free path needn't be the product of the other two. These medians follow whichever modes still carry the heat, so more scattering can raise them.", "The carriers' speed along a direction is only its part that way, and the figures that name no direction are of the mean.", "Branches are counted from the lowest at each wavevector.", "The phonons' mesh has 810 wavevectors, and a listed mode's share of the heat is that of all its equivalent wavevectors together. The modes nearest Γ also stand for the longer waves that the mesh misses, so their shares, and those of the lowest frequencies, depend on the mesh. The four-phonon rates are sampled at random, so the lifetime and share of a mode that is scattered mostly that way can be far off.", "Tunnelling between branches is in the conductivity, and is left out of the shares of the heat and of the medians.", "Wavevectors q are in the reciprocal axes of the conventional cell.", "The values leave out spin–orbit coupling.", "The remaining notes are on the crystal's structure and ground state.", "In a wide-gap oxide of Ti, V, Nb, Ta, Mo or W, the gap in r²SCAN+rVV10 is typically 0 to 15% below the measured edge of absorption, by our tests.", "With spin–orbit coupling a gap in r²SCAN+rVV10 is usually too narrow, so it needn't be nearer the real one than the gap without."], "caution": "Some of these results are doubtful; see the notes after them.", "values": {"conductivity_W_per_m_K": 3.6, "conductivity_by_axis_W_per_m_K": {"a": 4.9, "b": 4.8, "c": 0.99}, "isotopically_pure_conductivity_W_per_m_K": 3.6, "conductivity_in_100_nm_grains_W_per_m_K": 3.3, "conductivity_by_axis_within_one_100_nm_grain_W_per_m_K": {"a": 4.6, "b": 4.5, "c": 0.9}, "frequency_below_which_heat_is_carried_in_100_nm_grains_cm-1": {"50%": 119, "90%": 826}, "percent_of_heat_by_the_lowest_three_branches_in_100_nm_grains": 31, "lattice_thermal_diffusivity_mm2_per_s": 1.2, "isochoric_heat_capacity_MJ_per_m3_K": 3.03, "heat_carriers": {"median_free_path_nm": 3.1, "median_speed_km_per_s": 3.0, "median_lifetime_ps": 0.92, "percent_of_heat_capacity_that_carries_half_the_heat": 6.7}, "heat_carriers_along_the_best_direction": {"median_speed_km_per_s": 2.6, "median_lifetime_ps": 0.97, "percent_of_heat_capacity_that_carries_half_the_heat": 3.1}, "heat_carriers_along_the_worst_direction": {"median_speed_km_per_s": 1.3, "median_lifetime_ps": 2.1, "percent_of_heat_capacity_that_carries_half_the_heat": 0.77}, "frequency_below_which_heat_is_carried_cm-1": {"50%": 110, "90%": 816}, "percent_of_heat_by_frequency_cm-1": {"0 to 100": 46, "100 to 200": 23, "200 to 300": 7, "300 to 400": 9, "400 to 500": 1, "500 to 600": 0, "600 to 700": 1, "700 to 800": 2, "800 to 900": 5, "900 to 1000": 6, "over 1000": 1}, "percent_of_heat_by_branch": {"1": 8, "2": 10, "3": 16, "4": 7, "5": 12, "6": 9, "7 to 30": 38}, "modes_that_carry_the_most_heat": [{"branch": 3, "at": "q = (1/9, 0, 1/5)", "equivalent_wavevectors": 4, "frequency_cm-1": 41, "speed_km_per_s": 4.8, "lifetime_ps": 7.5, "percent_of_heat": 1.5}, {"branch": 3, "at": "q = (1/9, 0, 0)", "equivalent_wavevectors": 2, "frequency_cm-1": 38, "speed_km_per_s": 5.4, "lifetime_ps": 9.4, "percent_of_heat": 1.2}, {"branch": 2, "at": "q = (1/9, 1/9, 0)", "equivalent_wavevectors": 4, "frequency_cm-1": 25, "speed_km_per_s": 2.5, "lifetime_ps": 22, "percent_of_heat": 1.2}, {"branch": 3, "at": "q = (0, 1/9, 1/5)", "equivalent_wavevectors": 4, "frequency_cm-1": 40, "speed_km_per_s": 4.7, "lifetime_ps": 5.6, "percent_of_heat": 1.1}, {"branch": 3, "at": "q = (0, 1/9, 0)", "equivalent_wavevectors": 2, "frequency_cm-1": 36, "speed_km_per_s": 5.5, "lifetime_ps": 7.5, "percent_of_heat": 1.0}, {"branch": 2, "at": "q = (1/9, 1/9, 1/5)", "equivalent_wavevectors": 8, "frequency_cm-1": 30, "speed_km_per_s": 2.4, "lifetime_ps": 11, "percent_of_heat": 0.9}, {"branch": 3, "at": "q = (1/9, 1/9, 0)", "equivalent_wavevectors": 4, "frequency_cm-1": 57, "speed_km_per_s": 6.5, "lifetime_ps": 2.7, "percent_of_heat": 0.9}, {"branch": 5, "at": "q = (1/9, 1/9, 2/5)", "equivalent_wavevectors": 8, "frequency_cm-1": 67, "speed_km_per_s": 5.3, "lifetime_ps": 2.4, "percent_of_heat": 0.9}], "heat_capacity_weighted_anharmonic_linewidth_percent_of_frequency": 4.9, "that_linewidth_without_four_phonon_scattering_percent": 3.2, "cubic_forces_at_classical_thermal_displacements_percent_of_harmonic": 20, "four_phonon_percent_of_heat_carrying_phonons_scattering": 24, "tunnelling_percent_of_conductivity": 12}, "structure": {"cell": {"a": 5.44, "b": 5.481, "c": 8.343}, "sites": [["W", "4c", 0, 0.1834, 0.25], ["O", "8g", 0.2485, 0.9797, 0.25], ["F", "8f", 0, 0.2532, 0.0323]], "relaxed_in": "r²SCAN+rVV10", "starting_structure": "a calculated one from the Materials Project"}, "ground_state": {"method": "r²SCAN+rVV10", "program": "dft", "energy_above_hull_meV_per_atom": 0, "magnetic_order": "none"}, "notes_on_the_results": {"notes": ["The conductivity would be 38% higher without four-phonon scattering, and 2% lower in the relaxation-time approximation.", "Our own correction for the longest sound waves, which phono3py's mesh samples poorly, gives 5% of the conductivity.", "The grains' walls are taken to scatter every phonon. The conductivity in grains includes 0.41 W/(m K) of tunnelling, which was calculated again with the walls' scattering added to the modes' widths. The values by axis within one grain include tunnelling.", "Tunnelling isn't calculated again for the mean values without four-phonon scattering and with one isotope of each element, but is held at 0.41 W/(m K).", "By the fitted force constants, the lowest optical mode at Γ is 53 cm⁻¹, moving the atoms mostly along b, with 81% of its kinetic energy on W and 13% on O; and the lowest mode of the waves that double the cell, at q = (0, 0, 1/2), is 37 cm⁻¹, moving the atoms mostly along b, with 75% of its kinetic energy on W, 13% on O and 13% on F. Under 40 cm⁻¹ the fit can be off by tens of cm⁻¹, and can hide a weak instability. A mode can be low because its atoms are heavy, so these shares needn't show which atom is held most loosely.", "At 600 K its phonons are strongly damped. Heat then also shifts their frequencies, which is left out, and can change the value by a third or more.", "A separate calculation of its harmonic spectrum, by frozen waves, found no imaginary mode at its own wavevectors."]}, "run_times": {"this_property": ["Drawing of randomly displaced supercells: 2 s on 4 vCPUs (AMD EPYC).", "r²SCAN+rVV10 single point, 56 runs: from 12 s (30 atoms, 12 k-points) to 21 s (30 atoms, 16 k-points) on 4 vCPUs (AMD EPYC), summing to 15 min.", "r²SCAN+rVV10 single point, 76 runs: from 6 s to 13 s (both of those: 50 atoms, 8 k-points) on 16 vCPUs (AMD EPYC), summing to 11 min.", "r²SCAN DFPT permittivity and Born charges with their ground state (10 atoms, 72 k-points, further k-points of its own for the field's response): 16 s on 16 vCPUs (AMD EPYC).", "phono3py and FourPhonon, phonon Boltzmann transport with three-phonon scattering and randomly sampled four-phonon processes, after a fit of force constants to given forces (10 atoms, 810 three-phonon q-points): 3.7 min on 16 vCPUs (AMD EPYC).", "Together these used 5.1 vCPU-hours."]}}